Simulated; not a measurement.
{"material": "amorphous B₀.₅Ti₀.₅O₁.₀₇N₀.₄₆ on 4H-SiC", "family": "amorphous insulators on GaN and silicon carbide", "design": {"channel": "4H-SiC", "host": "B", "guest": "Ti", "share": 0.5, "nitrogen": 0.3}, "what": "one periodic stack of amorphous B₀.₅Ti₀.₅O₁.₀₇N₀.₄₆ and 4H-SiC(0001), with two interfaces", "formula": "Ti23B23C120H24N25O55Si120", "method": "Quenched from the melt with the learned potential PET-MAD, and partly relaxed in r²SCAN with the channel's inner planes held. The barriers use this stack's line-up, HSE06 edges for the channel, and dielectric-dependent PBE0 edges for the vibrating glass. The channel is two mirrored halves, whose backs are capped with hydrogen and face each other across a gap.", "check_against_measurements": {"summary": "Barriers for holes were compared with 18 photoemission values from three groups, mostly of simple oxides on GaN. A change of insulator within one group's values was 0.63 eV off, against 1.03 eV for predicting no change, but among the metal oxides alone it was hardly better than predicting no change. Barriers for electrons failed the same check (1.6 eV off, no better than no change), and oxynitrides, the interface's own dipole and the other properties are unchecked.", "properties": {"barrier for holes": {"bar": "missed, with an error in a change of 0.63 eV, where 0.5 was allowed and predicting no change gives 1.03", "least_change_taken_as_resolved": "0.65 eV"}}, "failed": {"barrier for electrons": "an error in a change of 1.63 eV, against a bar of 0.50 and 1.60 for predicting no change"}}, "known_limit": "Against 12 measured cases on GaN and SiC, ten of this method's conduction edges were within about 0.8 eV, as often high as low. MgO's was about 3 eV too low, and that of an oxide of Al and Ti 1.5 eV too high. So a change in the barrier for electrons between insulators was no better than predicting none.", "caveats": ["By our own rule, a cell is partly crystallised if its cations' strongest Bragg peak is over half a perfect crystal's. Glassy ones have 0.15 to 0.4 of it, and some lie between.", "The hybrid's gaps of these glasses can miss those of real films by about 2 eV either way. Silica's is 9.9 eV against a measured 8.9 (Afanas'ev and Stesmans, 2000), and MgO's barriers on GaN are 2.3 eV for holes and 0.1 for electrons, against a measured 1.2 and 2.8 (Supardan and colleagues, 2019)."], "quench_ps": 13.8, "partly_crystallised": false, "strongest_bragg_peak_of_the_cations": 0.211, "barriers_ev": {"electrons": -0.289, "holes": 1.222}, "r2scan_gap_at_one_k_point_ev": 1.638, "largest_force_left_ev_angstrom": 0.617, "structure_from_learned_potential": {"lattice_angstrom": [[9.228, 5.328, 0.0], [-9.228, 5.328, 0.0], [0.0, 0.0, 46.551]], "sites_fractional": [["Si", 0.0017, 0.499, 0.5886], ["Si", 0.1712, 0.8371, 0.5885], ["Si", 0.9961, 0.9969, 0.5892], ["Si", 0.1639, 0.3402, 0.5889], ["Si", 0.3392, 0.6739, 0.5892], ["Si", 0.3298, 0.1695, 0.5902], ["Si", 0.5011, 0.5035, 0.589], ["Si", 0.6671, 0.8373, 0.5887], ["Si", 0.5073, 0.0114, 0.5877], ["Si", 0.6679, 0.3324, 0.5887], ["Si", 0.8387, 0.6719, 0.5893], ["Si", 0.8362, 0.168, 0.5884], ["C", 0.169, 0.6684, 0.5758], ["C", 0.3351, 0.0058, 0.5751], ["C", 0.1638, 0.1697, 0.5769], ["C", 0.3351, 0.504, 0.5756], ["C", 0.5029, 0.8399, 0.5749], ["C", 0.4996, 0.3348, 0.5765], ["C", 0.6692, 0.6696, 0.576], ["C", 0.8331, 0.9997, 0.5745], ["C", 0.6718, 0.1717, 0.5741], ["C", 0.8343, 0.5024, 0.5762], ["C", 0.0039, 0.8354, 0.5749], ["C", 0.9998, 0.3353, 0.574], ["Si", 0.1672, 0.6668, 0.5349], ["Si", 0.3334, 0.0013, 0.5347], ["Si", 0.1658, 0.1671, 0.5353], ["Si", 0.3335, 0.5008, 0.5349], ["Si", 0.5006, 0.8346, 0.5345], ["Si", 0.4995, 0.3332, 0.5351], ["Si", 0.6673, 0.6673, 0.5349], ["Si", 0.8331, 0.9997, 0.5345], ["Si", 0.6677, 0.1674, 0.5342], ["Si", 0.8334, 0.5003, 0.535], ["Si", 0.0006, 0.8336, 0.5346], ["Si", 0.9998, 0.3334, 0.5343], ["C", 0.1667, 0.5, 0.5212], ["C", 0.3333, 0.8333, 0.5212], ["C", 0.1667, 1.0, 0.5212], ["C", 0.3333, 0.3333, 0.5212], ["C", 0.5, 0.6667, 0.5212], ["C", 0.5, 0.1667, 0.5212], ["C", 0.6667, 0.5, 0.5212], ["C", 0.8333, 0.8333, 0.5212], ["C", 0.6667, 1.0, 0.5212], ["C", 0.8333, 0.3333, 0.5212], ["C", 0.0, 0.6667, 0.5212], ["C", 0.0, 0.1667, 0.5212], ["Si", 0.1667, 0.5, 0.4805], ["Si", 0.3333, 0.8333, 0.4805], ["Si", 0.1667, 1.0, 0.4805], ["Si", 0.3333, 0.3333, 0.4805], ["Si", 0.5, 0.6667, 0.4805], ["Si", 0.5, 0.1667, 0.4805], ["Si", 0.6667, 0.5, 0.4805], ["Si", 0.8333, 0.8333, 0.4805], ["Si", 0.6667, 1.0, 0.4805], ["Si", 0.8333, 0.3333, 0.4805], ["Si", 0.0, 0.6667, 0.4805], ["Si", 0.0, 0.1667, 0.4805], ["C", 0.1667, 0.6667, 0.467], ["C", 0.3333, 0.0, 0.467], ["C", 0.1667, 0.1667, 0.467], ["C", 0.3333, 0.5, 0.467], ["C", 0.5, 0.8333, 0.467], ["C", 0.5, 0.3333, 0.467], ["C", 0.6667, 0.6667, 0.467], ["C", 0.8333, 0.0, 0.467], ["C", 0.6667, 0.1667, 0.467], ["C", 0.8333, 0.5, 0.467], ["C", 0.0, 0.8333, 0.467], ["C", 0.0, 0.3333, 0.467], ["Si", 0.1667, 0.6667, 0.4264], ["Si", 0.3333, 0.0, 0.4264], ["Si", 0.1667, 0.1667, 0.4264], ["Si", 0.3333, 0.5, 0.4264], ["Si", 0.5, 0.8333, 0.4264], ["Si", 0.5, 0.3333, 0.4264], ["Si", 0.6667, 0.6667, 0.4264], ["Si", 0.8333, 0.0, 0.4264], ["Si", 0.6667, 0.1667, 0.4264], ["Si", 0.8333, 0.5, 0.4264], ["Si", 0.0, 0.8333, 0.4264], ["Si", 0.0, 0.3333, 0.4264], ["C", 1.0, 0.5, 0.413], ["C", 0.1667, 0.8333, 0.413], ["C", 0.0, 0.0, 0.413], ["C", 0.1667, 0.3333, 0.413], ["C", 0.3333, 0.6667, 0.413], ["C", 0.3333, 0.1667, 0.413], ["C", 0.5, 0.5, 0.413], ["C", 0.6667, 0.8333, 0.413], ["C", 0.5, 1.0, 0.413], ["C", 0.6667, 0.3333, 0.413], ["C", 0.8333, 0.6667, 0.413], ["C", 0.8333, 0.1667, 0.413], ["Si", 1.0, 0.5, 0.3723], ["Si", 0.1667, 0.8333, 0.3723], ["Si", 0.0, 0.0, 0.3723], ["Si", 0.1667, 0.3333, 0.3723], ["Si", 0.3333, 0.6667, 0.3723], ["Si", 0.3333, 0.1667, 0.3723], ["Si", 0.5, 0.5, 0.3723], ["Si", 0.6667, 0.8333, 0.3723], ["Si", 0.5, 1.0, 0.3723], ["Si", 0.6667, 0.3333, 0.3723], ["Si", 0.8333, 0.6667, 0.3723], ["Si", 0.8333, 0.1667, 0.3723], ["C", 0.1667, 0.6667, 0.3588], ["C", 0.3333, 0.0, 0.3588], ["C", 0.1667, 0.1667, 0.3588], ["C", 0.3333, 0.5, 0.3588], ["C", 0.5, 0.8333, 0.3588], ["C", 0.5, 0.3333, 0.3588], ["C", 0.6667, 0.6667, 0.3588], ["C", 0.8333, 0.0, 0.3588], ["C", 0.6667, 0.1667, 0.3588], ["C", 0.8333, 0.5, 0.3588], ["C", 0.0, 0.8333, 0.3588], ["C", 0.0, 0.3333, 0.3588], ["H", 0.1667, 0.6667, 0.3358], ["H", 0.3333, 0.0, 0.3358], ["H", 0.1667, 0.1667, 0.3358], ["H", 0.3333, 0.5, 0.3358], ["H", 0.5, 0.8333, 0.3358], ["H", 0.5, 0.3333, 0.3358], ["H", 0.6667, 0.6667, 0.3358], ["H", 0.8333, 0.0, 0.3358], ["H", 0.6667, 0.1667, 0.3358], ["H", 0.8333, 0.5, 0.3358], ["H", 0.0, 0.8333, 0.3358], ["H", 0.0, 0.3333, 0.3358], ["Si", 0.9917, 0.4968, 0.9994], ["Si", 0.1622, 0.8347, 0.9989], ["Si", 0.0012, 0.002, 0.0008], ["Si", 0.1627, 0.3344, 0.0005], ["Si", 0.3287, 0.6657, 0.0], ["Si", 0.3378, 0.1737, 0.0009], ["Si", 0.4977, 0.4962, 0.0025], ["Si", 0.6687, 0.8276, 0.9987], ["Si", 0.4999, 0.9978, 0.9987], ["Si", 0.672, 0.3347, 0.0024], ["Si", 0.8287, 0.6674, 0.0024], ["Si", 0.8291, 0.1605, 0.9986], ["C", 0.1619, 0.6666, 0.0127], ["C", 0.3325, 0.0011, 0.0122], ["C", 0.1682, 0.1698, 0.0133], ["C", 0.3311, 0.5, 0.0136], ["C", 0.5, 0.8308, 0.0124], ["C", 0.5032, 0.3333, 0.0152], ["C", 0.6621, 0.6637, 0.015], ["C", 0.833, 0.9969, 0.0135], ["C", 0.6646, 0.1638, 0.0135], ["C", 0.8341, 0.5032, 0.0149], ["C", 0.9988, 0.8342, 0.0137], ["C", 0.9952, 0.3313, 0.0132], ["Si", 0.1656, 0.6667, 0.0537], ["Si", 0.3335, 0.0002, 0.0536], ["Si", 0.1667, 0.1673, 0.0542], ["Si", 0.3328, 0.5004, 0.0543], ["Si", 0.5004, 0.833, 0.0535], ["Si", 0.5007, 0.333, 0.055], ["Si", 0.6657, 0.6667, 0.0548], ["Si", 0.833, 0.9994, 0.0538], ["Si", 0.6661, 0.1655, 0.0539], ["Si", 0.8341, 0.5007, 0.0548], ["Si", 0.0001, 0.8336, 0.0543], ["Si", 0.9988, 0.3328, 0.0538], ["C", 0.1667, 0.5, 0.0675], ["C", 0.3333, 0.8333, 0.0675], ["C", 0.1667, 1.0, 0.0675], ["C", 0.3333, 0.3333, 0.0675], ["C", 0.5, 0.6667, 0.0675], ["C", 0.5, 0.1667, 0.0675], ["C", 0.6667, 0.5, 0.0675], ["C", 0.8333, 0.8333, 0.0675], ["C", 0.6667, 1.0, 0.0675], ["C", 0.8333, 0.3333, 0.0675], ["C", 0.0, 0.6667, 0.0675], ["C", 0.0, 0.1667, 0.0675], ["Si", 0.1667, 0.5, 0.1082], ["Si", 0.3333, 0.8333, 0.1082], ["Si", 0.1667, 1.0, 0.1082], ["Si", 0.3333, 0.3333, 0.1082], ["Si", 0.5, 0.6667, 0.1082], ["Si", 0.5, 0.1667, 0.1082], ["Si", 0.6667, 0.5, 0.1082], ["Si", 0.8333, 0.8333, 0.1082], ["Si", 0.6667, 1.0, 0.1082], ["Si", 0.8333, 0.3333, 0.1082], ["Si", 0.0, 0.6667, 0.1082], ["Si", 0.0, 0.1667, 0.1082], ["C", 0.1667, 0.6667, 0.1217], ["C", 0.3333, 0.0, 0.1217], ["C", 0.1667, 0.1667, 0.1217], ["C", 0.3333, 0.5, 0.1217], ["C", 0.5, 0.8333, 0.1217], ["C", 0.5, 0.3333, 0.1217], ["C", 0.6667, 0.6667, 0.1217], ["C", 0.8333, 0.0, 0.1217], ["C", 0.6667, 0.1667, 0.1217], ["C", 0.8333, 0.5, 0.1217], ["C", 0.0, 0.8333, 0.1217], ["C", 0.0, 0.3333, 0.1217], ["Si", 0.1667, 0.6667, 0.1623], ["Si", 0.3333, 0.0, 0.1623], ["Si", 0.1667, 0.1667, 0.1623], ["Si", 0.3333, 0.5, 0.1623], ["Si", 0.5, 0.8333, 0.1623], ["Si", 0.5, 0.3333, 0.1623], ["Si", 0.6667, 0.6667, 0.1623], ["Si", 0.8333, 0.0, 0.1623], ["Si", 0.6667, 0.1667, 0.1623], ["Si", 0.8333, 0.5, 0.1623], ["Si", 0.0, 0.8333, 0.1623], ["Si", 0.0, 0.3333, 0.1623], ["C", 1.0, 0.5, 0.1757], ["C", 0.1667, 0.8333, 0.1757], ["C", 0.0, 0.0, 0.1757], ["C", 0.1667, 0.3333, 0.1757], ["C", 0.3333, 0.6667, 0.1757], ["C", 0.3333, 0.1667, 0.1757], ["C", 0.5, 0.5, 0.1757], ["C", 0.6667, 0.8333, 0.1757], ["C", 0.5, 1.0, 0.1757], ["C", 0.6667, 0.3333, 0.1757], ["C", 0.8333, 0.6667, 0.1757], ["C", 0.8333, 0.1667, 0.1757], ["Si", 1.0, 0.5, 0.2164], ["Si", 0.1667, 0.8333, 0.2164], ["Si", 0.0, 0.0, 0.2164], ["Si", 0.1667, 0.3333, 0.2164], ["Si", 0.3333, 0.6667, 0.2164], ["Si", 0.3333, 0.1667, 0.2164], ["Si", 0.5, 0.5, 0.2164], ["Si", 0.6667, 0.8333, 0.2164], ["Si", 0.5, 1.0, 0.2164], ["Si", 0.6667, 0.3333, 0.2164], ["Si", 0.8333, 0.6667, 0.2164], ["Si", 0.8333, 0.1667, 0.2164], ["C", 0.1667, 0.6667, 0.2299], ["C", 0.3333, 0.0, 0.2299], ["C", 0.1667, 0.1667, 0.2299], ["C", 0.3333, 0.5, 0.2299], ["C", 0.5, 0.8333, 0.2299], ["C", 0.5, 0.3333, 0.2299], ["C", 0.6667, 0.6667, 0.2299], ["C", 0.8333, 0.0, 0.2299], ["C", 0.6667, 0.1667, 0.2299], ["C", 0.8333, 0.5, 0.2299], ["C", 0.0, 0.8333, 0.2299], ["C", 0.0, 0.3333, 0.2299], ["H", 0.1667, 0.6667, 0.2529], ["H", 0.3333, 0.0, 0.2529], ["H", 0.1667, 0.1667, 0.2529], ["H", 0.3333, 0.5, 0.2529], ["H", 0.5, 0.8333, 0.2529], ["H", 0.5, 0.3333, 0.2529], ["H", 0.6667, 0.6667, 0.2529], ["H", 0.8333, 0.0, 0.2529], ["H", 0.6667, 0.1667, 0.2529], ["H", 0.8333, 0.5, 0.2529], ["H", 0.0, 0.8333, 0.2529], ["H", 0.0, 0.3333, 0.2529], ["Ti", 0.8342, 0.4896, 0.6417], ["N", 0.3196, 0.1667, 0.8665], ["B", 0.4405, 0.642, 0.8562], ["O", 0.7687, 0.4201, 0.825], ["B", 0.8935, 0.9198, 0.7309], ["N", 0.3194, 0.6565, 0.8659], ["O", 0.4936, 0.9193, 0.7264], ["B", 0.3344, 0.0505, 0.7395], ["O", 0.5182, 0.3517, 0.9272], ["O", 0.4531, 0.9521, 0.8123], ["O", 0.4812, 0.634, 0.734], ["O", 0.2425, 0.3145, 0.729], ["Ti", 0.3275, 0.8861, 0.9395], ["Ti", 0.1025, 0.9623, 0.937], ["Ti", 0.1855, 0.6968, 0.8452], ["Ti", 0.0405, 0.9042, 0.8241], ["B", 0.9221, 0.0618, 0.7953], ["O", 0.3077, 0.0304, 0.92], ["B", 0.7758, 0.4247, 0.7953], ["O", 0.638, 0.9747, 0.8552], ["O", 0.4637, 0.3933, 0.771], ["O", 0.5389, 0.815, 0.7808], ["Ti", 0.4908, 0.2424, 0.7753], ["N", 0.9725, 0.9613, 0.6255], ["N", 0.6762, 0.8054, 0.9616], ["O", 0.0257, 0.0488, 0.7293], ["O", 0.991, 0.8381, 0.6676], ["Ti", 0.3599, 0.4613, 0.7513], ["O", 0.3603, 0.2114, 0.9656], ["N", 0.4725, 0.1723, 0.6636], ["O", 0.8087, 0.6688, 0.9675], ["O", 0.878, 0.5497, 0.7816], ["B", 0.559, 0.18, 0.6382], ["O", 0.449, 0.2084, 0.8134], ["Ti", 0.1067, 0.9862, 0.6977], ["O", 0.3852, 0.8838, 0.6787], ["N", 0.5264, 0.1063, 0.8744], ["N", 0.8073, 0.1326, 0.963], ["B", 0.0844, 0.4245, 0.6385], ["O", 0.9428, 0.1644, 0.7754], ["B", 0.9524, 0.8298, 0.6377], ["N", 0.9992, 0.4825, 0.6258], ["O", 0.118, 0.1032, 0.9029], ["B", 0.7957, 0.7312, 0.903], ["O", 0.3597, 0.5618, 0.6753], ["O", 0.2016, 0.5049, 0.9091], ["N", 0.3643, 0.7011, 0.6263], ["O", 0.6841, 0.3108, 0.7789], ["O", 0.2058, 0.6152, 0.7033], ["O", 0.8064, 0.5242, 0.6794], ["Ti", 0.8295, 0.0089, 0.6433], ["Ti", 0.5218, 0.0915, 0.6968], ["O", 0.494, 0.4724, 0.9672], ["B", 0.8189, 0.4321, 0.9505], ["O", 0.7863, 0.4588, 0.9235], ["O", 0.3188, 0.0343, 0.7691], ["N", 0.6666, 0.3205, 0.626], ["B", 0.2729, 0.6373, 0.8957], ["B", 0.6074, 0.5651, 0.8773], ["N", 0.2351, 0.9489, 0.7182], ["O", 0.1564, 0.3674, 0.6237], ["N", 0.2128, 0.8874, 0.8345], ["N", 0.1923, 0.6379, 0.8077], ["B", 0.224, 0.5362, 0.682], ["B", 0.7186, 0.703, 0.9516], ["Ti", 0.4429, 0.1894, 0.8957], ["O", 0.8691, 0.0629, 0.6823], ["O", 0.2968, 0.6513, 0.9647], ["B", 0.9398, 0.6806, 0.7951], ["O", 0.7495, 0.6904, 0.8736], ["Ti", 0.8314, 0.5663, 0.851], ["N", 0.1886, 0.4449, 0.7704], ["B", 0.3394, 0.1598, 0.6539], ["B", 0.1895, 0.5414, 0.7884], ["O", 0.6615, 0.8345, 0.6246], ["B", 0.6103, 0.032, 0.8786], ["Ti", 0.2966, 0.7988, 0.717], ["O", 0.6536, 0.0159, 0.9053], ["O", 0.4984, 0.5181, 0.6245], ["Ti", 0.4054, 0.0672, 0.8389], ["N", 0.8441, 0.1545, 0.6244], ["N", 0.5105, 0.0386, 0.6244], ["O", 0.3167, 0.1755, 0.6253], ["O", 0.6308, 0.4481, 0.8838], ["N", 0.9678, 0.4815, 0.9616], ["N", 0.8843, 0.7049, 0.8222], ["N", 0.161, 0.8525, 0.9614], ["B", 0.8376, 0.1578, 0.6967], ["O", 0.9373, 0.2494, 0.7174], ["O", 0.0623, 0.8014, 0.7854], ["Ti", 0.0556, 0.2513, 0.7442], ["O", 0.024, 0.0105, 0.9655], ["O", 0.1624, 0.3514, 0.9652], ["O", 0.7757, 0.9089, 0.743], ["O", 0.4644, 0.1707, 0.7322], ["O", 0.2249, 0.122, 0.6732], ["O", 0.2911, 0.7568, 0.9101], ["Ti", 0.3554, 0.8634, 0.6405], ["Ti", 0.5772, 0.8221, 0.7447], ["N", 0.8664, 0.6813, 0.6269], ["N", 0.9293, 0.8574, 0.9099], ["Ti", 0.4964, 0.6529, 0.6474], ["O", 0.5204, 0.7066, 0.8328], ["O", 0.6612, 0.7079, 0.6742], ["N", 0.6912, 0.6317, 0.9228], ["O", 0.7932, 0.984, 0.8092], ["O", 0.1886, 0.8458, 0.624], ["O", 0.8977, 0.8044, 0.718], ["Ti", 0.1456, 0.4914, 0.9466], ["B", 0.0008, 0.9714, 0.89], ["O", 0.6967, 0.3542, 0.9677], ["Ti", 0.6013, 0.8939, 0.8186], ["Ti", 0.6722, 0.9834, 0.9439], ["B", 0.1739, 0.1062, 0.8733], ["O", 0.1018, 0.4376, 0.668], ["O", 0.0058, 0.6005, 0.8631], ["Ti", 0.8109, 0.694, 0.6845], ["Ti", 0.2645, 0.844, 0.7893], ["B", 0.665, 0.4771, 0.9169], ["N", 0.7037, 0.155, 0.6929], ["B", 0.4569, 0.3444, 0.9538], ["N", 0.4948, 0.9754, 0.9618], ["N", 0.038, 0.9965, 0.8605], ["O", 0.0356, 0.0384, 0.8009], ["O", 0.48, 0.5544, 0.8724], ["O", 0.2607, 0.7597, 0.7559]]}, "structure_after_r2scan": {"lattice_angstrom": [[9.228, 5.328, 0.0], [-9.228, 5.328, 0.0], [0.0, 0.0, 46.551]], "sites_fractional": [["Si", 0.0019, 0.4968, 0.5885], ["Si", 0.1712, 0.8354, 0.5882], ["Si", 0.9962, 0.9947, 0.5891], ["Si", 0.1643, 0.3383, 0.5887], ["Si", 0.3391, 0.6729, 0.5892], ["Si", 0.3299, 0.1674, 0.5902], ["Si", 0.5006, 0.5017, 0.5886], ["Si", 0.6664, 0.8352, 0.5884], ["Si", 0.5067, 0.0083, 0.5871], ["Si", 0.6659, 0.3287, 0.5887], ["Si", 0.8381, 0.6702, 0.5891], ["Si", 0.8364, 0.1654, 0.5885], ["C", 0.1686, 0.6668, 0.5757], ["C", 0.3349, 0.004, 0.575], ["C", 0.1642, 0.168, 0.577], ["C", 0.3349, 0.5027, 0.5755], ["C", 0.5026, 0.8377, 0.5746], ["C", 0.4991, 0.3331, 0.5764], ["C", 0.669, 0.6681, 0.5759], ["C", 0.8332, 0.9977, 0.5744], ["C", 0.672, 0.1696, 0.574], ["C", 0.8334, 0.5, 0.5765], ["C", 0.0039, 0.8336, 0.5748], ["C", 0.9998, 0.3329, 0.5739], ["Si", 0.1672, 0.6664, 0.5349], ["Si", 0.3333, 0.001, 0.5347], ["Si", 0.1658, 0.1667, 0.5354], ["Si", 0.3334, 0.5006, 0.5348], ["Si", 0.5006, 0.8342, 0.5344], ["Si", 0.4993, 0.3328, 0.5351], ["Si", 0.6674, 0.6672, 0.5349], ["Si", 0.8331, 0.9994, 0.5345], ["Si", 0.6678, 0.1671, 0.5342], ["Si", 0.8332, 0.4997, 0.5351], ["Si", 0.0006, 0.8333, 0.5346], ["Si", 0.9997, 0.3329, 0.5342], ["C", 0.1667, 0.5, 0.5212], ["C", 0.3333, 0.8333, 0.5212], ["C", 0.1667, 1.0, 0.5212], ["C", 0.3333, 0.3333, 0.5212], ["C", 0.5, 0.6667, 0.5212], ["C", 0.5, 0.1667, 0.5212], ["C", 0.6667, 0.5, 0.5212], ["C", 0.8333, 0.8333, 0.5212], ["C", 0.6667, 1.0, 0.5212], ["C", 0.8333, 0.3333, 0.5212], ["C", 0.0, 0.6667, 0.5212], ["C", 0.0, 0.1667, 0.5212], ["Si", 0.1667, 0.5, 0.4805], ["Si", 0.3333, 0.8333, 0.4805], ["Si", 0.1667, 1.0, 0.4805], ["Si", 0.3333, 0.3333, 0.4805], ["Si", 0.5, 0.6667, 0.4805], ["Si", 0.5, 0.1667, 0.4805], ["Si", 0.6667, 0.5, 0.4805], ["Si", 0.8333, 0.8333, 0.4805], ["Si", 0.6667, 1.0, 0.4805], ["Si", 0.8333, 0.3333, 0.4805], ["Si", 0.0, 0.6667, 0.4805], ["Si", 0.0, 0.1667, 0.4805], ["C", 0.1667, 0.6667, 0.467], ["C", 0.3333, 0.0, 0.467], ["C", 0.1667, 0.1667, 0.467], ["C", 0.3333, 0.5, 0.467], ["C", 0.5, 0.8333, 0.467], ["C", 0.5, 0.3333, 0.467], ["C", 0.6667, 0.6667, 0.467], ["C", 0.8333, 0.0, 0.467], ["C", 0.6667, 0.1667, 0.467], ["C", 0.8333, 0.5, 0.467], ["C", 0.0, 0.8333, 0.467], ["C", 0.0, 0.3333, 0.467], ["Si", 0.1667, 0.6667, 0.4264], ["Si", 0.3333, 0.0, 0.4264], ["Si", 0.1667, 0.1667, 0.4264], ["Si", 0.3333, 0.5, 0.4264], ["Si", 0.5, 0.8333, 0.4264], ["Si", 0.5, 0.3333, 0.4264], ["Si", 0.6667, 0.6667, 0.4264], ["Si", 0.8333, 0.0, 0.4264], ["Si", 0.6667, 0.1667, 0.4264], ["Si", 0.8333, 0.5, 0.4264], ["Si", 0.0, 0.8333, 0.4264], ["Si", 0.0, 0.3333, 0.4264], ["C", 1.0, 0.5, 0.413], ["C", 0.1667, 0.8333, 0.413], ["C", 0.0, 0.0, 0.413], ["C", 0.1667, 0.3333, 0.413], ["C", 0.3333, 0.6667, 0.413], ["C", 0.3333, 0.1667, 0.413], ["C", 0.5, 0.5, 0.413], ["C", 0.6667, 0.8333, 0.413], ["C", 0.5, 1.0, 0.413], ["C", 0.6667, 0.3333, 0.413], ["C", 0.8333, 0.6667, 0.413], ["C", 0.8333, 0.1667, 0.413], ["Si", 1.0, 0.5, 0.3723], ["Si", 0.1667, 0.8333, 0.3723], ["Si", 0.0, 0.0, 0.3723], ["Si", 0.1667, 0.3333, 0.3723], ["Si", 0.3333, 0.6667, 0.3723], ["Si", 0.3333, 0.1667, 0.3723], ["Si", 0.5, 0.5, 0.3723], ["Si", 0.6667, 0.8333, 0.3723], ["Si", 0.5, 1.0, 0.3723], ["Si", 0.6667, 0.3333, 0.3723], ["Si", 0.8333, 0.6667, 0.3723], ["Si", 0.8333, 0.1667, 0.3723], ["C", 0.1667, 0.6667, 0.3588], ["C", 0.3333, 0.0, 0.3588], ["C", 0.1667, 0.1667, 0.3588], ["C", 0.3333, 0.5, 0.3588], ["C", 0.5, 0.8333, 0.3588], ["C", 0.5, 0.3333, 0.3588], ["C", 0.6667, 0.6667, 0.3588], ["C", 0.8333, 0.0, 0.3588], ["C", 0.6667, 0.1667, 0.3588], ["C", 0.8333, 0.5, 0.3588], ["C", 0.0, 0.8333, 0.3588], ["C", 0.0, 0.3333, 0.3588], ["H", 0.1667, 0.6667, 0.3358], ["H", 0.3333, 0.0, 0.3358], ["H", 0.1667, 0.1667, 0.3358], ["H", 0.3333, 0.5, 0.3358], ["H", 0.5, 0.8333, 0.3358], ["H", 0.5, 0.3333, 0.3358], ["H", 0.6667, 0.6667, 0.3358], ["H", 0.8333, 0.0, 0.3358], ["H", 0.6667, 0.1667, 0.3358], ["H", 0.8333, 0.5, 0.3358], ["H", 0.0, 0.8333, 0.3358], ["H", 0.0, 0.3333, 0.3358], ["Si", 0.9917, 0.4947, 0.9993], ["Si", 0.1619, 0.8321, 0.0002], ["Si", 0.002, 0.0017, 0.0008], ["Si", 0.163, 0.3356, 1.0], ["Si", 0.3295, 0.6653, 0.0003], ["Si", 0.3373, 0.1722, 0.0004], ["Si", 0.4973, 0.4945, 0.0018], ["Si", 0.6675, 0.826, 0.9986], ["Si", 0.4996, 0.9959, 0.9983], ["Si", 0.6718, 0.3336, 0.0019], ["Si", 0.8277, 0.6663, 0.0014], ["Si", 0.8279, 0.1579, 0.998], ["C", 0.1618, 0.664, 0.0131], ["C", 0.3329, 0.0006, 0.0122], ["C", 0.1689, 0.1704, 0.013], ["C", 0.332, 0.4997, 0.0133], ["C", 0.5002, 0.8303, 0.0126], ["C", 0.5028, 0.3319, 0.0146], ["C", 0.6615, 0.6618, 0.0146], ["C", 0.8327, 0.9956, 0.0131], ["C", 0.6644, 0.163, 0.0131], ["C", 0.8335, 0.5027, 0.0144], ["C", 0.9973, 0.8325, 0.0137], ["C", 0.9944, 0.3292, 0.013], ["Si", 0.1652, 0.6658, 0.0539], ["Si", 0.3338, 0.0005, 0.0536], ["Si", 0.167, 0.1677, 0.054], ["Si", 0.3331, 0.5003, 0.0541], ["Si", 0.5005, 0.8328, 0.0535], ["Si", 0.5006, 0.3327, 0.0547], ["Si", 0.6655, 0.6661, 0.0546], ["Si", 0.833, 0.9991, 0.0537], ["Si", 0.666, 0.1653, 0.0537], ["Si", 0.834, 0.5008, 0.0545], ["Si", 0.9994, 0.833, 0.0543], ["Si", 0.9984, 0.3321, 0.0536], ["C", 0.1667, 0.5, 0.0675], ["C", 0.3333, 0.8333, 0.0675], ["C", 0.1667, 1.0, 0.0675], ["C", 0.3333, 0.3333, 0.0675], ["C", 0.5, 0.6667, 0.0675], ["C", 0.5, 0.1667, 0.0675], ["C", 0.6667, 0.5, 0.0675], ["C", 0.8333, 0.8333, 0.0675], ["C", 0.6667, 1.0, 0.0675], ["C", 0.8333, 0.3333, 0.0675], ["C", 0.0, 0.6667, 0.0675], ["C", 0.0, 0.1667, 0.0675], ["Si", 0.1667, 0.5, 0.1082], ["Si", 0.3333, 0.8333, 0.1082], ["Si", 0.1667, 1.0, 0.1082], ["Si", 0.3333, 0.3333, 0.1082], ["Si", 0.5, 0.6667, 0.1082], ["Si", 0.5, 0.1667, 0.1082], ["Si", 0.6667, 0.5, 0.1082], ["Si", 0.8333, 0.8333, 0.1082], ["Si", 0.6667, 1.0, 0.1082], ["Si", 0.8333, 0.3333, 0.1082], ["Si", 0.0, 0.6667, 0.1082], ["Si", 0.0, 0.1667, 0.1082], ["C", 0.1667, 0.6667, 0.1217], ["C", 0.3333, 0.0, 0.1217], ["C", 0.1667, 0.1667, 0.1217], ["C", 0.3333, 0.5, 0.1217], ["C", 0.5, 0.8333, 0.1217], ["C", 0.5, 0.3333, 0.1217], ["C", 0.6667, 0.6667, 0.1217], ["C", 0.8333, 0.0, 0.1217], ["C", 0.6667, 0.1667, 0.1217], ["C", 0.8333, 0.5, 0.1217], ["C", 0.0, 0.8333, 0.1217], ["C", 0.0, 0.3333, 0.1217], ["Si", 0.1667, 0.6667, 0.1623], ["Si", 0.3333, 0.0, 0.1623], ["Si", 0.1667, 0.1667, 0.1623], ["Si", 0.3333, 0.5, 0.1623], ["Si", 0.5, 0.8333, 0.1623], ["Si", 0.5, 0.3333, 0.1623], ["Si", 0.6667, 0.6667, 0.1623], ["Si", 0.8333, 0.0, 0.1623], ["Si", 0.6667, 0.1667, 0.1623], ["Si", 0.8333, 0.5, 0.1623], ["Si", 0.0, 0.8333, 0.1623], ["Si", 0.0, 0.3333, 0.1623], ["C", 1.0, 0.5, 0.1757], ["C", 0.1667, 0.8333, 0.1757], ["C", 0.0, 0.0, 0.1757], ["C", 0.1667, 0.3333, 0.1757], ["C", 0.3333, 0.6667, 0.1757], ["C", 0.3333, 0.1667, 0.1757], ["C", 0.5, 0.5, 0.1757], ["C", 0.6667, 0.8333, 0.1757], ["C", 0.5, 1.0, 0.1757], ["C", 0.6667, 0.3333, 0.1757], ["C", 0.8333, 0.6667, 0.1757], ["C", 0.8333, 0.1667, 0.1757], ["Si", 1.0, 0.5, 0.2164], ["Si", 0.1667, 0.8333, 0.2164], ["Si", 0.0, 0.0, 0.2164], ["Si", 0.1667, 0.3333, 0.2164], ["Si", 0.3333, 0.6667, 0.2164], ["Si", 0.3333, 0.1667, 0.2164], ["Si", 0.5, 0.5, 0.2164], ["Si", 0.6667, 0.8333, 0.2164], ["Si", 0.5, 1.0, 0.2164], ["Si", 0.6667, 0.3333, 0.2164], ["Si", 0.8333, 0.6667, 0.2164], ["Si", 0.8333, 0.1667, 0.2164], ["C", 0.1667, 0.6667, 0.2299], ["C", 0.3333, 0.0, 0.2299], ["C", 0.1667, 0.1667, 0.2299], ["C", 0.3333, 0.5, 0.2299], ["C", 0.5, 0.8333, 0.2299], ["C", 0.5, 0.3333, 0.2299], ["C", 0.6667, 0.6667, 0.2299], ["C", 0.8333, 0.0, 0.2299], ["C", 0.6667, 0.1667, 0.2299], ["C", 0.8333, 0.5, 0.2299], ["C", 0.0, 0.8333, 0.2299], ["C", 0.0, 0.3333, 0.2299], ["H", 0.1667, 0.6667, 0.2529], ["H", 0.3333, 0.0, 0.2529], ["H", 0.1667, 0.1667, 0.2529], ["H", 0.3333, 0.5, 0.2529], ["H", 0.5, 0.8333, 0.2529], ["H", 0.5, 0.3333, 0.2529], ["H", 0.6667, 0.6667, 0.2529], ["H", 0.8333, 0.0, 0.2529], ["H", 0.6667, 0.1667, 0.2529], ["H", 0.8333, 0.5, 0.2529], ["H", 0.0, 0.8333, 0.2529], ["H", 0.0, 0.3333, 0.2529], ["Ti", 0.8325, 0.4852, 0.6407], ["N", 0.3264, 0.141, 0.8658], ["B", 0.4369, 0.6459, 0.8623], ["O", 0.7497, 0.4263, 0.8251], ["B", 0.8918, 0.9082, 0.731], ["N", 0.3013, 0.6432, 0.8683], ["O", 0.4919, 0.8957, 0.7272], ["B", 0.332, 0.0369, 0.7406], ["O", 0.5191, 0.3476, 0.926], ["O", 0.4447, 0.9274, 0.8089], ["O", 0.4811, 0.6085, 0.7351], ["O", 0.2378, 0.3024, 0.7302], ["Ti", 0.3163, 0.8496, 0.9423], ["Ti", 0.113, 0.9592, 0.939], ["Ti", 0.1678, 0.6805, 0.8463], ["Ti", 0.0491, 0.9022, 0.8264], ["B", 0.9169, 0.0478, 0.7966], ["O", 0.2995, 0.9924, 0.92], ["B", 0.7665, 0.428, 0.7957], ["O", 0.611, 0.9889, 0.852], ["O", 0.4475, 0.3641, 0.7744], ["O", 0.5393, 0.7821, 0.7824], ["Ti", 0.4901, 0.2232, 0.7772], ["N", 0.9705, 0.9566, 0.6254], ["N", 0.67, 0.8018, 0.9611], ["O", 0.0227, 0.0387, 0.7294], ["O", 0.9909, 0.8337, 0.6677], ["Ti", 0.3543, 0.4418, 0.7537], ["O", 0.3609, 0.2069, 0.9644], ["N", 0.4687, 0.1573, 0.6635], ["O", 0.8046, 0.6676, 0.9663], ["O", 0.8666, 0.554, 0.7824], ["B", 0.5578, 0.172, 0.6381], ["O", 0.4663, 0.1808, 0.8158], ["Ti", 0.1077, 0.9769, 0.6983], ["O", 0.3832, 0.8683, 0.6798], ["N", 0.5417, 0.1162, 0.8815], ["N", 0.8036, 0.1271, 0.9622], ["B", 0.0832, 0.4199, 0.6383], ["O", 0.9363, 0.1464, 0.7757], ["B", 0.9528, 0.8263, 0.6377], ["N", 0.9978, 0.4776, 0.6256], ["O", 0.1414, 0.1028, 0.904], ["B", 0.8145, 0.7415, 0.9037], ["O", 0.3587, 0.5526, 0.6747], ["O", 0.1695, 0.4575, 0.9071], ["N", 0.3657, 0.7023, 0.6263], ["O", 0.6866, 0.31, 0.779], ["O", 0.206, 0.5995, 0.7046], ["O", 0.8067, 0.5179, 0.6781], ["Ti", 0.8289, 0.0036, 0.6432], ["Ti", 0.5164, 0.0774, 0.6976], ["O", 0.4947, 0.4694, 0.9663], ["B", 0.82, 0.4297, 0.9502], ["O", 0.7903, 0.4557, 0.9228], ["O", 0.3142, 0.0211, 0.77], ["N", 0.6639, 0.3144, 0.6261], ["B", 0.2368, 0.5957, 0.8963], ["B", 0.6197, 0.5977, 0.8878], ["N", 0.2363, 0.9377, 0.7187], ["O", 0.1564, 0.3646, 0.6234], ["N", 0.221, 0.8752, 0.8364], ["N", 0.1787, 0.6201, 0.8085], ["B", 0.2233, 0.5251, 0.6821], ["B", 0.7117, 0.7001, 0.951], ["Ti", 0.4256, 0.1645, 0.8994], ["O", 0.8634, 0.0511, 0.6825], ["O", 0.3015, 0.66, 0.9648], ["B", 0.9363, 0.6823, 0.7968], ["O", 0.7615, 0.7133, 0.8754], ["Ti", 0.8162, 0.5643, 0.8528], ["N", 0.1839, 0.4305, 0.7714], ["B", 0.3378, 0.1499, 0.654], ["B", 0.1786, 0.5232, 0.7898], ["O", 0.6609, 0.8324, 0.6244], ["B", 0.6117, 0.0301, 0.8799], ["Ti", 0.2946, 0.7828, 0.718], ["O", 0.6561, 0.9859, 0.9032], ["O", 0.499, 0.5164, 0.624], ["Ti", 0.431, 0.0469, 0.8419], ["N", 0.8445, 0.1508, 0.6246], ["N", 0.5105, 0.0322, 0.6239], ["O", 0.3185, 0.1711, 0.6254], ["O", 0.6422, 0.4681, 0.8839], ["N", 0.9681, 0.48, 0.9612], ["N", 0.8886, 0.7101, 0.8242], ["N", 0.1603, 0.842, 0.9628], ["B", 0.8318, 0.1439, 0.6972], ["O", 0.9311, 0.2356, 0.7179], ["O", 0.0622, 0.7981, 0.787], ["Ti", 0.049, 0.2382, 0.745], ["O", 0.0278, 0.0106, 0.9657], ["O", 0.1647, 0.3618, 0.9649], ["O", 0.7709, 0.8914, 0.7428], ["O", 0.4643, 0.1562, 0.7338], ["O", 0.2229, 0.1119, 0.6734], ["O", 0.2329, 0.6941, 0.9151], ["Ti", 0.3543, 0.862, 0.6413], ["Ti", 0.5728, 0.7972, 0.7457], ["N", 0.8666, 0.6779, 0.6267], ["N", 0.948, 0.8584, 0.9119], ["Ti", 0.4954, 0.6488, 0.647], ["O", 0.5146, 0.7048, 0.838], ["O", 0.6642, 0.7069, 0.6735], ["N", 0.6914, 0.6318, 0.921], ["O", 0.7882, 0.9709, 0.8105], ["O", 0.1895, 0.8428, 0.6237], ["O", 0.8995, 0.7954, 0.7178], ["Ti", 0.1442, 0.4968, 0.9447], ["B", 0.0179, 0.9734, 0.892], ["O", 0.6965, 0.3519, 0.967], ["Ti", 0.594, 0.8763, 0.8185], ["Ti", 0.6696, 0.9773, 0.9434], ["B", 0.1849, 0.0971, 0.8735], ["O", 0.1, 0.4321, 0.6677], ["O", 0.9869, 0.5838, 0.8639], ["Ti", 0.8097, 0.687, 0.6842], ["Ti", 0.2578, 0.8269, 0.7898], ["B", 0.6701, 0.4699, 0.9151], ["N", 0.6978, 0.1411, 0.6932], ["B", 0.4596, 0.3418, 0.953], ["N", 0.4929, 0.9655, 0.9612], ["N", 0.0442, 0.9956, 0.8622], ["O", 0.0325, 0.0285, 0.8027], ["O", 0.4891, 0.5878, 0.8826], ["O", 0.2596, 0.7439, 0.7569]]}, "definitions": "The barrier for holes is the channel's valence edge less the insulator's, and that for electrons is the insulator's conduction edge less the channel's. By our own rule, the glass's valence edge passes over one filled level for every 20 anions, which in oxides usually puts it 0.2 to 0.7 eV under the highest, and with nitrogen can put it further. Its conduction edge passes over up to as many empty levels that are spread over fewer than ten atoms.", "run_times": ["r²SCAN and HSE06 on the channel's crystal (8 atoms): 8 s on 16 vCPUs (Intel Xeon).", "melt, quench and vibrations of the glass with PET-MAD, 6 runs (121 atoms): 1,497 to 3,290 s each on 4 vCPUs (AMD EPYC, Intel Xeon).", "r²SCAN relaxation of the glass in the DFT code, 6 runs (121 atoms): 333 to 640 s each on 16 vCPUs (AMD EPYC, Intel Xeon).", "levels of the glass in the DFT code, once with HSE06 and twice with dielectric-dependent PBE0, 6 runs (121 atoms): 340 to 1,457 s each on 16 vCPUs (AMD EPYC, Intel Xeon).", "melt and quench of the insulator on the channel with PET-MAD, 10 runs (294 atoms): 616 to 1,744 s each on 16 vCPUs (AMD EPYC, Intel Xeon).", "r²SCAN relaxation of the stack in the DFT code, 10 runs (390 atoms): 265 to 1,107 s each on 16 vCPUs (Intel Xeon)."]}